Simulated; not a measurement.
{"formula": "Ca2Mg2GeSi", "space_group": "P4mm", "property": "point defect", "of": {"defect": "Ge vacancy"}, "method": {"name": "DD-RSH-CAM supercell at one k-point, with the atoms held where r²SCAN left them after a search in PBEsol, and corrected for its size", "program": "VASP 6.6.1, with our DFT code for the band gap and the permittivities, and pydefect 0.10.1 for the correction", "known_error": "Seven anion vacancies' levels were 0.2 eV from measured ones on average."}, "notes": ["Charges from +4 to +2 were calculated, in a supercell of 48 atoms whose images lie 11.4 Å apart. There, at one mean-value k-point, away from Γ, VASP relaxed five defect structures with PBEsol, and then, with r²SCAN, the best at each charge that the defect held. A relaxation stops, often at its first step in the second functional, once it is predicted to gain under 4 meV more in the first or 8 meV in the second, and that gain is counted. One that runs out of steps may have up to 50 meV left. The size correction (after Kumagai and Oba) uses a static permittivity of 23 to 27 by axis, from our DFT code's perturbation theory with r²SCAN. That functional gives this crystal a direct gap of only 0.32 eV, so the permittivity is a rough one, from a coarse k-mesh that avoids the points of high symmetry.", "A shallow level's depth isn't the hybrid's own, since the model takes its mass and permittivity from the study in r²SCAN."], "caution": "Some of these results are doubtful; see the notes after them.", "structure": {"cell": {"a": 4.391, "c": 7.295}, "sites": [["Ca", "1a", 0, 0, 0], ["Ca", "1b", 0.5, 0.5, 0.3086], ["Mg", "2c", 0.5, 0, 0.6554], ["Ge", "1a", 0, 0, 0.4214], ["Si", "1b", 0.5, 0.5, 0.8853]], "relaxed_in": "r²SCAN", "starting_structure": "a calculated one from the Open Quantum Materials Database"}, "values": {"host_band_gap_eV": 0.39, "stable_charges": [2, 1, 0], "further_charges_may_be_stable": true, "transition_levels": [{"charges": "+2/+1", "above_valence_band_eV": 0.34, "below_conduction_band_eV": 0.04, "kind": "shallow donor"}, {"charges": "+1/0", "above_valence_band_eV": 0.38, "below_conduction_band_eV": 0.01, "kind": "shallow donor"}]}, "ground_state": {"method": "r²SCAN", "program": "our DFT code", "energy_above_hull_meV_per_atom": 24, "magnetic_order": "none"}, "notes_on_the_results": {"notes": ["Those differ slightly, which adds to the error of any difference between the runs, and can by itself fail a check.", "VASP then ran DD-RSH-CAM on one of the defect's structures and on the perfect cell, with the atoms held. Those are the states that were stable in r²SCAN or might become so, and the hybrid hasn't tested any other charge. The valence-band top is the perfect cell's highest level, moved by r²SCAN's step from its k-point to the true top, and the gap of 0.4 eV is DD-RSH-CAM's by our DFT code. DD-RSH-CAM's share of exact exchange falls from 100% at short range to 6% at long range, which is the inverse of the crystal's electronic permittivity, and is half way between at 0.4 Å.", "As the Fermi level rises through the gap, the defect's charge goes from +2 to +1, then 0. (+2/+1) is shallow: no supercell had that charge, and a hydrogen-like model with a calculated band mass of 0.52 free-electron masses binds it by roughly 0.044 eV. (+1/0) is shallow: no supercell had that charge, and a hydrogen-like model with a calculated band mass of 0.52 free-electron masses binds it by roughly 0.011 eV. No negative state was found to be stable in the gap.", "Counting from the valence-band top, the study from r²SCAN's energies, in HSE06's gap of 0.5 eV, has (+2/+1) shallow, about 0.044 eV from the conduction-band bottom by a hydrogen-like model; (+1/0) shallow, about 0.011 eV from the conduction-band bottom by a hydrogen-like model.", "At a charge of +2, its 4 nearest Mg (at first 2.78 Å away) move about 0.05 Å outwards, and its 5 nearest Ca (at first 3.07 to 3.21 Å away) move about 0.15 Å outwards.", "No run was made at a charge of +1 and 0, so a deeper state there isn't ruled out. No run was made at a negative charge, since the search stops where PBEsol shows no level of the defect's own for more electrons, so such a state isn't ruled out.", "The remaining notes are on the crystal's structure and ground state.", "In r²SCAN, a gap as narrow as this crystal's is often half the real one, or less."]}, "run_times": {"this_property": ["Our DFT code, r²SCAN DFPT permittivity and Born charges with their ground state (6 atoms, 294 k-points, further k-points of its own for the field's response): 96 s on 16 vCPUs (Intel Xeon).", "Our DFT code, RPA@r²SCAN dielectric matrix at one q-point with its ground state (6 atoms, 4 k-points, 1,262 empty bands, 150 eV screening cutoff): 27 s on 16 vCPUs (Intel Xeon).", "Our DFT code, DD-RSH-CAM single point (6 atoms, 108 k-points): 36 s on 16 vCPUs (Intel Xeon).", "Our DFT code, DD-RSH-CAM's screened stand-in single point with band energies, 6 runs (6 atoms, 108 k-points): from 57 s (bands at 3 k-points) to 2.0 min (bands at 4 k-points) on 16 vCPUs (Intel Xeon), summing to 7.7 min.", "Our DFT code, r²SCAN single point (6 atoms, 64 k-points): 7 s on 4 vCPUs (Intel Xeon).", "Our DFT code, HSE06 single point with band energies, 6 runs (6 atoms, 108 k-points): from 31 s (bands at 4 k-points) to 97 s (bands at 6 k-points) on 16 vCPUs, summing to 6.1 min.", "Our DFT code, r²SCAN single point with band energies (6 atoms, 128 k-points, bands at 4 k-points): 9 s on 4 vCPUs (Intel Xeon).", "Our DFT code, r²SCAN DFPT permittivity and Born charges with their ground state (6 atoms, 75 k-points): 3.2 min on 4 vCPUs (Intel Xeon).", "Our DFT code, r²SCAN DFPT Γ-point phonons with their ground state (6 atoms, 75 k-points): 10 min on 4 vCPUs (Intel Xeon).", "pydefect, finite-size charge corrections, 7 runs: 2 to 4 s each on 4 vCPUs, summing to 16 s.", "Its runs, timed or not, include those on the perfect crystal, and the semilocal search for the defect's structures."]}}